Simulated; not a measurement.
{"formula": "CaZrSiO5", "space_group": "C2/c", "property": "refractive index and optical absorption", "method": {"name": "r²SCAN by independent particles, moved to HSE06's gap, without excitons, local fields, phonons or spin–orbit coupling", "program": "dft", "known_error": "In our tests on 54 crystals with direct gaps over 1.2 eV, it missed the refractive index measured below the gap by 3% on average, while Abbe numbers were about a quarter too high, and absorption near the edge was often only half the measured."}, "notes": ["The onsets share the error of HSE06's gap. In our tests on 19 crystals other than halides to which it gave over 6 eV, HSE06 missed the measured gap, mostly an edge of absorption, by 0.65 eV on average, and was usually too narrow.", "The remaining notes are on the crystal's structure and ground state.", "The gap in r²SCAN is typically 20 to 30% too narrow, by our tests."], "values": {"refractive_index_at_long_wavelengths": 1.8, "electronic_permittivity": 3.24, "refractive_index_at_589_nm": 1.82, "refractive_index_at_589_nm_by_polarisation": {"nearly perpendicular to the bc plane": 1.79, "along b": 1.82, "at 7° from c": 1.86}, "birefringence_at_long_wavelengths": 0.066, "birefringence_at_589_nm": 0.072, "abbe_number": 49, "onset_of_direct_absorption_at_1_per_μm_eV": 6.48, "onset_above_band_gap_eV": 0.22, "onset_of_direct_absorption_at_10_per_μm_eV": 6.81, "direct_absorption_at_589_nm_per_μm": 0, "efficiency_of_an_ideal_solar_cell_0.5_μm_thick_by_direct_absorption_percent": 0.0}, "structure": {"cell": {"a": 6.745, "b": 8.947, "c": 7.383, "beta": 113.17}, "sites": [["Ca", "4e", 0, 0.3353, 0.25], ["Zr", "4a", 0, 0, 0], ["Si", "4e", 0, 0.6792, 0.25], ["O", "4e", 0, 0.0881, 0.25], ["O", "8f", 0.1081, 0.2147, 0.6318], ["O", "8f", 0.1734, 0.4343, 0.9072]], "relaxed_in": "r²SCAN", "starting_structure": "a calculated one from the Alexandria database"}, "ground_state": {"method": "r²SCAN", "program": "dft", "energy_above_hull_meV_per_atom": 21, "magnetic_order": "none"}, "notes_on_the_results": {"notes": ["Every transition is moved up by 1.17 eV, which makes the least direct gap 6.29 eV, as in HSE06. That is also its band gap, to within 0.02 eV.", "The transition across r²SCAN's least direct gap, at Γ, is weak: its Kane energy 2|p|²/m is 0.10 eV, as a mean over polarisations. The first transition at that point whose mean Kane energy is 1 eV or more lies 0.51 eV higher.", "Some polarisation reaches 1 per μm at 6.44 eV, and at 6.62 eV all of them do, a spread of 0.18 eV. The first polarisation lies at 22° from c and the last along b, 90° apart.", "Up to 13 eV, the mean ε₂, smoothed, has peaks of 5.1 at 7.5 eV and 3.9 at 11.3 eV."]}, "run_times": {"this_property": ["HSE06 single point with band energies (16 atoms, 30 k-points, bands at 5 k-points): 15 s on 16 vCPUs (AMD EPYC).", "r²SCAN single point with independent-particle optics, 2 runs (16 atoms, 100 k-points): 26 s (1 k-point for the optics, 50 empty bands) and 5.9 min (66 empty bands) on 4 vCPUs (AMD EPYC).", "Together these used 29 vCPU-minutes."]}}